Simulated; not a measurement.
{"formula": "Li3PtIn3O8", "space_group": "R-3m", "property": "electric field gradients and quadrupole couplings", "method": {"name": "r²SCAN", "program": "dft", "known_error": "In our tests on 74 crystals, 83 quadrupole couplings of various elements lay typically 10% from the measured ones, and within 25% four times in five, though small ones can be far off."}, "notes": ["The gradients are for atoms at rest. Vzz is the tensor's principal value of largest size. A coupling is the size of eQVzz/h, for the isotope's tabulated quadrupole moment Q (Stone, IAEA, INDC(NDS)-0833, 2021). A site's number counts its element's sites in the structure's order.", "Spin–orbit coupling is left out, which can move the gradients at and beside Pt and In. In our tests it moved some heavy elements' by next to nothing, and Bi's in Bi₂Se₃ by over half.", "The remaining notes are on the crystal's structure and ground state.", "In our tests on compounds of Rh, Ir, Pd, Pt or Au with oxygen or a halogen, the gap in r²SCAN was typically 30 to 50% narrower than HSE06's, which may itself be too wide.", "With spin–orbit coupling a gap in r²SCAN is usually too narrow, so it needn't be nearer the real one than the gap without."], "structure": {"cell": {"a": 6.354, "c": 14.679}, "sites": [["Li", "9d", 0.5, 0, 0.5], ["Pt", "3a", 0, 0, 0], ["In", "9e", 0.5, 0, 0], ["O", "6c", 0, 0, 0.2539], ["O", "18h", 0.1545, 0.8455, 0.0754]], "relaxed_in": "r²SCAN", "starting_structure": "a calculated one from the Alexandria database"}, "values": {"sites": {"Li": {"Vzz_1e21_V_per_m2": 0.104, "asymmetry": 0.44, "isotope": "7Li", "quadrupole_coupling_size_MHz": 0.101, "highest_NQR_line_MHz": 0.052}, "Pt": {"Vzz_1e21_V_per_m2": null}, "In": {"Vzz_1e21_V_per_m2": 8.33, "asymmetry": 0.03, "Vzz_axis": "at 80° to its shortest bond (to O)", "isotope": "115In", "quadrupole_coupling_size_MHz": 156, "highest_NQR_line_MHz": 25.9}, "O1": {"Vzz_1e21_V_per_m2": -1.99, "asymmetry": 0.0, "isotope": "17O", "quadrupole_coupling_size_MHz": 1.23, "highest_NQR_line_MHz": 0.37}, "O2": {"Vzz_1e21_V_per_m2": 8.28, "asymmetry": 0.33, "isotope": "17O", "quadrupole_coupling_size_MHz": 5.13, "highest_NQR_line_MHz": 1.51}}}, "ground_state": {"method": "r²SCAN", "program": "dft", "energy_above_hull_meV_per_atom": 35, "magnetic_order": "none"}, "notes_on_the_results": {"notes": ["In 10²¹ V/m², Vzz comes out as −2.06 (asymmetry 0.00) at Pt. That isn't given as a value, since it's what is left of large parts that cancel, on which our codes have disagreed.", "Among the atoms of In, Vzz lies along 3 different directions.", "By Löwdin's projections, In's p orbital along the axis of Vzz holds 0.37 electrons, and the two across it 0.42 each on average. These counts move charge from anions to cations, so they compare only between sites with like neighbours, and to about 0.03 electron. In our tests an imbalance of under 0.2 electron followed the gradient poorly."]}, "run_times": {"this_property": ["r²SCAN single point with electric field gradients (15 atoms, 6×6×6 k-mesh): 11 s on 4 vCPUs (Intel Xeon).", "r²SCAN single point (15 atoms, 6×6×6 k-mesh): 13 s on 4 vCPUs (Intel Xeon).", "Together these used 96 vCPU-seconds."]}}